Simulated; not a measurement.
{"formula": "HgTe", "space_group": "F-43m", "property": "relaxed structure and ground state", "method": {"name": "MS2", "program": "VASP 6.6.1", "in_general": "The crystal is relaxed with density functional theory in VASP, a plane-wave PAW code, using MS2, a meta-GGA functional, with spin. DFT starts from a learned potential's guess (PET-MAD or PET-OMat) where that lies near the starting structure, and from the starting structure too where the guess goes far. A few collinear magnetic orders are tried wherever a moment survives, and the relaxation keeps the starting symmetry unless such an order lowers it. All this is at 0 K, for perfectly ordered crystals, without zero-point energy, spin–orbit coupling, a Hubbard U or long-range dispersion forces. VASP gives the energies, forces and stresses, and our own optimiser moves the atoms and the cell, with the stress corrected for the finite cutoff. In our tests, runs on one structure settled in states up to 0.17 eV per atom apart, and volumes were up to 8% too small."}, "values": {"volume_Å3_per_atom": 34.29, "density_g_per_cm3": 7.95, "formation_energy_eV_per_atom": -0.16, "band_gap_eV": 0.0, "magnetic_order": "none"}, "structure": {"cell": {"a": 6.498}, "sites": [["Hg", "4a", 0, 0, 0], ["Te", "4c", 0.25, 0.25, 0.25]], "relaxed_in": "MS2", "starting_structure": "a measured one from the Crystallography Open Database", "before_relaxation": {"space_group": "F-43m", "cell": {"a": 6.46}, "sites": [["Hg", "4a", 0, 0, 0], ["Te", "4c", 0.25, 0.25, 0.25]]}}, "measured": ["Measured at an unlisted temperature: a = 6.460 Å (Delves and Lewis, Journal of Physics and Chemistry of Solids 24, 549, 1963; COD 1537778). The relaxed volume is 1.8% larger."], "notes_on_the_results": {"notes": ["Relaxed HgTe: space group F-43m, 2 atoms in the primitive cell, 34.29 Å³ per atom, 7.95 g/cm³", "Neighbours: Hg has 4 Te at 2.81 Å [HgTe₄ tetrahedron]. Te has 4 Hg at 2.81 Å.", "Formation energy: −0.160 eV per atom, from solid Hg (space group R-3m) and trigonal Te (space group P3_121).", "Magnetism: no moments. No lower state came from starting with parallel spins.", "Band gap (MS2): none, or under 0.05 eV, as the valence and conduction bands touch or nearly do. The density of states at the Fermi level, averaged over about 0.1 eV, is under 0.02 per eV per atom."]}, "run_times": {"this_calculation": ["VASP, MS2 single point, 3 runs (2 atoms, light settings): from 16 s (8×8×8 k-mesh) to 37 s (8×8×8 k-mesh, spin-polarised) on 4 vCPUs (AMD EPYC), summing to 75 s.", "The learned potential PET-OMat, finite-difference Hessian to precondition DFT's relaxation, 2 runs (2 atoms): 8 to 11 s each on 4 vCPUs (AMD EPYC).", "VASP, MS2 relaxation, 2 runs (2 atoms): 99 s (9×9×9 k-mesh, 4 steps) and 2.0 min (12×12×12 k-mesh, 3 steps) on 4 vCPUs (AMD EPYC).", "VASP, MS2 single point with band energies (2 atoms, 9×9×9 k-mesh, bands at 256 k-points): 2.3 min on 4 vCPUs (AMD EPYC).", "Together these used 30 vCPU-minutes."]}}